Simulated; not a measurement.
{"formula": "K4GeO3(NH2)2", "space_group": "P2_1/c", "property": "electric field gradients and quadrupole couplings", "method": {"name": "r²SCAN", "program": "dft", "known_error": "In our tests on 74 crystals, 83 quadrupole couplings of various elements lay typically 10% from the measured ones, and within 25% four times in five, though small ones can be far off."}, "notes": ["The gradients are for atoms at rest. Vzz is the tensor's principal value of largest size. A coupling is the size of eQVzz/h, for the isotope's tabulated quadrupole moment Q (Stone, IAEA, INDC(NDS)-0833, 2021). A site's number counts its element's sites in the structure's order.", "Our tests had no ²H, and no ¹⁴N in a molecule. Where water or a CH₃, NH₃ or NH₄ group turns, a measured coupling is an average, and can be far smaller.", "The remaining notes are on the crystal's structure and ground state.", "The gap in r²SCAN is typically 20 to 30% too narrow, by our tests."], "values": {"sites": {"K1": {"Vzz_1e21_V_per_m2": -1.52, "asymmetry": 0.6, "isotope": "39K", "quadrupole_coupling_size_MHz": 2.22, "highest_NQR_line_MHz": 1.17}, "K2": {"Vzz_1e21_V_per_m2": -2.22, "asymmetry": 0.44, "isotope": "39K", "quadrupole_coupling_size_MHz": 3.23, "highest_NQR_line_MHz": 1.67}, "K3": {"Vzz_1e21_V_per_m2": 3.2, "asymmetry": 0.53, "isotope": "39K", "quadrupole_coupling_size_MHz": 4.67, "highest_NQR_line_MHz": 2.44}, "K4": {"Vzz_1e21_V_per_m2": -1.6, "asymmetry": 0.79, "isotope": "39K", "quadrupole_coupling_size_MHz": 2.33, "highest_NQR_line_MHz": 1.28}, "Ge": {"Vzz_1e21_V_per_m2": 7.4, "asymmetry": 0.07, "isotope": "73Ge", "quadrupole_coupling_size_MHz": 35.1, "highest_NQR_line_MHz": 5.85}, "O1": {"Vzz_1e21_V_per_m2": 8.54, "asymmetry": 0.02, "isotope": "17O", "quadrupole_coupling_size_MHz": 5.29, "highest_NQR_line_MHz": 1.59}, "O2": {"Vzz_1e21_V_per_m2": 8.58, "asymmetry": 0.12, "isotope": "17O", "quadrupole_coupling_size_MHz": 5.31, "highest_NQR_line_MHz": 1.59}, "O3": {"Vzz_1e21_V_per_m2": 8.6, "asymmetry": 0.15, "isotope": "17O", "quadrupole_coupling_size_MHz": 5.32, "highest_NQR_line_MHz": 1.59}, "N1": {"Vzz_1e21_V_per_m2": -6.21, "asymmetry": 0.51, "Vzz_axis": "at 73° to the line to its nearest atom, an H", "isotope": "14N", "quadrupole_coupling_size_MHz": 3.07, "highest_NQR_line_MHz": 2.7}, "N2": {"Vzz_1e21_V_per_m2": -7.67, "asymmetry": 0.79, "Vzz_axis": "at 89° to the line to its nearest atom, an H", "isotope": "14N", "quadrupole_coupling_size_MHz": 3.79, "highest_NQR_line_MHz": 3.59}, "H1": {"Vzz_1e21_V_per_m2": 3.31, "asymmetry": 0.11, "isotope": "2H", "quadrupole_coupling_size_MHz": 0.228, "highest_NQR_line_MHz": 0.178}, "H2": {"Vzz_1e21_V_per_m2": 3.81, "asymmetry": 0.13, "isotope": "2H", "quadrupole_coupling_size_MHz": 0.263, "highest_NQR_line_MHz": 0.206}, "H3": {"Vzz_1e21_V_per_m2": 3.53, "asymmetry": 0.1, "isotope": "2H", "quadrupole_coupling_size_MHz": 0.244, "highest_NQR_line_MHz": 0.189}, "H4": {"Vzz_1e21_V_per_m2": 3.82, "asymmetry": 0.14, "isotope": "2H", "quadrupole_coupling_size_MHz": 0.264, "highest_NQR_line_MHz": 0.207}}}, "structure": {"cell": {"a": 10.868, "b": 6.426, "c": 12.182, "beta": 105.73}, "sites": [["K", "4e", 0.0136, 0.1211, 0.3527], ["K", "4e", 0.1353, 0.1053, 0.1134], ["K", "4e", 0.3031, 0.6154, 0.1753], ["K", "4e", 0.352, 0.1858, 0.3995], ["Ge", "4e", 0.1981, 0.6936, 0.3999], ["O", "4e", 0.1072, 0.7334, 0.9925], ["O", "4e", 0.1565, 0.0516, 0.838], ["O", "4e", 0.1977, 0.6196, 0.7955], ["N", "4e", 0.3726, 0.6888, 0.492], ["N", "4e", 0.3991, 0.2261, 0.1644], ["H", "4e", 0.388, 0.554, 0.5389], ["H", "4e", 0.435, 0.0831, 0.1937], ["H", "4e", 0.4309, 0.678, 0.4391], ["H", "4e", 0.4807, 0.1879, 0.6736]], "relaxed_in": "r²SCAN", "starting_structure": "a calculated one from the Materials Project"}, "ground_state": {"method": "r²SCAN", "program": "dft", "energy_above_hull_meV_per_atom": 1, "magnetic_order": "none"}, "notes_on_the_results": {"notes": ["By Löwdin's projections, N1's p orbital along the axis of Vzz holds 1.75 electrons, and the two across it 1.36 each on average; N2's p orbital along the axis of Vzz holds 1.82 electrons, and the two across it 1.38 each on average. These counts move charge from anions to cations, so they compare only between sites with like neighbours, and to about 0.03 electron. In our tests such counts followed large changes of a gradient, but not always those of about 10%."]}, "run_times": {"this_property": ["r²SCAN single point with electric field gradients (56 atoms, 50 k-points): 24 s on 16 vCPUs (AMD EPYC).", "r²SCAN single point (56 atoms, 50 k-points): 34 s on 16 vCPUs (AMD EPYC).", "Together these used 15 vCPU-minutes."]}}